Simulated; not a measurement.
{"case": "Ge in place of Si at the interface of ZrSi₂(010) on Si(001)", "method": "The results below are calculated by density functional theory, and not measured. Each follows the name of its functional. The learned potential PET-MAD relaxed 238 starting structures. From its lowest, r²SCAN in our DFT code (PAW, 500 eV, Gaussian smearing of 0.1 eV) relaxed 13 to 0.02 eV/Å on a shifted 3×3 k-mesh, and gave the listed sites' values on 6×6. The slab has a dipole correction. Its two ends are held, at the distance that PET-MAD's relaxation or else the clean cell gave, unless r²SCAN's stress across it was over 0.3 GPa and so reset that. HSE06, also in our DFT code, ran on the whole cell at r²SCAN's structures. Its value is its difference from r²SCAN on 4×4, added to r²SCAN's. Taking that on 3×3 instead moves the energies and shifts that are given by up to 0.01 eV. For 4 of HSE06's sites our DFT code warned that a state with a gap or unpaired electrons might lie lower, which wasn't pursued. Band edges are the bulk crystal's in the same functional, placed in the cell by the potential at its atoms. For the lower density, only each region's lowest site, and any undistorted rival of a distorted one, were relaxed again by r²SCAN in a wider cell, with spin where they had it and values on 2×2. The meshes leave a change of under about 0.03 eV between the densities unresolved. A site has spin only where a moment is given. Nothing has spin–orbit coupling.", "check_against_measurements": "This method failed its check against measurements: r²SCAN missed 14 segregation and partition energies at silicides and germanides by 0.46 eV (root mean square), against 0.28 eV for guessing zero, though nearly all of those rest on one study each and about half weren't at equilibrium. Its shifts at the lowest site missed 22 measured changes in the effective barrier, mostly at unknown densities of dopant, by 0.26 eV, against 0.29 eV for guessing no change, and had the right sign for only 11 of the 15 that were 0.1 eV or more. No measurement tested the segregation energy from the semiconductor's interior, which site is lowest, the barriers themselves, or any value in HSE06 or at the lower density.", "numerical_checks": "In 24 cases at contacts, r²SCAN single points in VASP came within 0.08 eV of our DFT code's for one segregation energy each and any shift, and a finer k-mesh moved those by up to 0.04 eV. A longer search found no lower site for that energy but for a form of Se in Si that only a dense sheet can take. A slab thinner by a fifth moved four dopants' energies at one contact by up to 0.07 eV from the semiconductor's interior and 0.13 eV from the metal's.", "limits": "This is one ordered interface at 0 K, with one dopant atom in each cell. It has no steps, dislocations, vacancies, clusters or second phases, which can dominate a real sample, and nothing tests whether so much of the dopant would dissolve.", "interface": "Calculated figures here are r²SCAN's, unless another method is named. ZrSi₂ (C49, space group Cmcm, with a = 3.69, b = 14.86 and c = 3.67 Å before straining) is laid with its (010) face on Si(001), and its [1 0 0] direction along the semiconductor's [1 1 0]. The semiconductor has r²SCAN's own lattice, and the contact is strained to fit it, by +4.4% along that direction and +5.0% across it. That leaves it under a mean tension of 7.8 GPa, which a relaxed film lacks. That stress lowers a dopant's energy inside the contact by about 0.24 eV for each 5 Å³ that it adds, and does the opposite for one that shrinks the crystal. This orientation was picked because it fits a small cell, and needn't be the one in which a real film grows. The Si ends in a plane of 4 Si, with 2 bonds between those atoms. The next plane has 4 Zr, and the one over it 4 Si. The bonds from the semiconductor to the contact, up to 1.2 times the sum of the covalent radii, are 12 Si–Zr of 2.77 to 3.00 Å. The slab has 30 Å of the semiconductor under 15 Å of the contact. The contact's far face is held on the strained crystal's sites, and is bare. Hydrogen closes every bond of the semiconductor's far face. The learned potential PET-MAD searched over where each crystal ends and how the two lie, with single atoms of Zr and Si added or removed, and r²SCAN relaxed 10 of its lowest structures. The lowest of those was taken. Short anneals with that potential then found no lower arrangement of the same atoms. The search may have missed a lower structure, and kept only abrupt ones, so any mixing or further reaction of the two crystals is left out. The structure wasn't compared with a measured one.", "definitions": "The segregation energy is that of the cell with Ge on the lowest site found at the interface, less that with it on the lowest found in one side's interior, both in place of Si. It is negative where the dopant prefers the interface, which reaches from about 3.8 Å under the boundary to 4.7 Å over it. The boundary is the height at which Si, below, meets ZrSi₂. The energies in sites count from that lowest site at the interface. Every cell is neutral and has one dopant, so in an interior too the dopants form a sheet. Its carriers can pass to the other side, 1 to 2 nm away, so that reference isn't a bulk crystal's at a set Fermi level. The shift is the doped cell's barrier for electrons less the clean cell's, from the electrostatic potential at the deep atoms of each side, so that it includes any band bending in the first 1 to 2 nm. The barrier for holes changes by as much the other way. A barrier lies between the Fermi level and a band edge of bulk Si, and is negative where the Fermi level is in that band. Ge was also tried in place of Zr or as an interstitial, with DFT only where the potential put that near the lowest. Sites that replace different atoms are compared at the chemical potentials that the crystals Si and ZrSi₂ set.", "warnings": ["In r²SCAN the fit leaves ZrSi₂ under a mean tension of 7.8 GPa, which can move a misfitting dopant's energy there by tenths of an eV from a relaxed film's."], "dopant_density_in_1e14_per_cm2": 1.69, "segregation_energy_eV": {"from the interior of Si": {"r2SCAN": -0.04, "HSE06": -0.11}, "from the interior of ZrSi₂": {"r2SCAN": 0.05, "HSE06": 0.0}}, "electron_barrier_shift_eV": {"r2SCAN": -0.01, "HSE06": -0.01}, "lowest_site_at_the_interface": {"relaxed_in": "r2SCAN", "place": "the second atomic layer of ZrSi₂", "sort": "in place of Si", "height_over_the_boundary_A": 0.9, "neighbours": "2 Si at 2.72 Å and 4 Zr at 2.75 Å", "replaces_atom": 94}, "partition_energy_eV": {"inside ZrSi₂ less inside Si": {"r2SCAN": -0.1, "HSE06": -0.11}}, "barriers_eV": {"r2SCAN": {"clean": {"for electrons": 0.24, "for holes": 0.54}, "doped": {"for electrons": 0.23, "for holes": 0.55}}, "HSE06": {"clean": {"for electrons": 0.38, "for holes": 0.77}, "doped": {"for electrons": 0.37, "for holes": 0.78}}}, "at_a_lower_density_in_r2SCAN": {"dopant_density_in_1e14_per_cm2": 0.42, "segregation_energy_eV": {"from the interior of Si": -0.05, "from the interior of ZrSi₂": 0.05}, "electron_barrier_shift_eV": 0.0, "neighbours_at_the_interface": "2 Si at 2.71 Å and 4 Zr at 2.75 Å"}, "sites": [{"relaxed_in": "r2SCAN", "place": "the interior of Si", "sort": "in place of Si", "height_over_the_boundary_A": -15.8, "neighbours": "4 Si at 2.39 Å", "replaces_atom": 44, "counts_as_the_interface": false, "energy_eV": {"r2SCAN": 0.04, "HSE06": 0.11}}, {"relaxed_in": "r2SCAN", "place": "the seventh atomic layer of Si", "sort": "in place of Si", "height_over_the_boundary_A": -9.0, "neighbours": "4 Si at 2.39 Å", "replaces_atom": 49, "counts_as_the_interface": false, "energy_eV": {"r2SCAN": 0.04}}, {"relaxed_in": "r2SCAN", "place": "the third atomic layer of Si", "sort": "in place of Si", "height_over_the_boundary_A": -3.6, "neighbours": "4 Si at 2.37 to 2.42 Å", "replaces_atom": 86, "counts_as_the_interface": true, "energy_eV": {"r2SCAN": 0.05, "HSE06": 0.12}, "electron_barrier_shift_eV": {"r2SCAN": -0.02, "HSE06": -0.02}}, {"relaxed_in": "r2SCAN", "place": "the second atomic layer of Si", "sort": "in place of Si", "height_over_the_boundary_A": -2.2, "neighbours": "4 Si at 2.39 to 2.42 Å and 1 Zr at 3.02 Å", "replaces_atom": 87, "counts_as_the_interface": true, "energy_eV": {"r2SCAN": 0.08}, "electron_barrier_shift_eV": {"r2SCAN": -0.04}}, {"relaxed_in": "r2SCAN", "place": "the first atomic layer of Si", "sort": "in place of Si", "height_over_the_boundary_A": -1.1, "neighbours": "4 Si at 2.38 to 2.81 Å and 2 Zr at 2.81 Å", "replaces_atom": 88, "counts_as_the_interface": true, "energy_eV": {"r2SCAN": 0.18}, "electron_barrier_shift_eV": {"r2SCAN": -0.02}}, {"relaxed_in": "r2SCAN", "place": "the second atomic layer of ZrSi₂", "sort": "in place of Si", "height_over_the_boundary_A": 0.9, "neighbours": "2 Si at 2.72 Å and 4 Zr at 2.75 Å", "replaces_atom": 94, "counts_as_the_interface": true, "energy_eV": {"r2SCAN": 0.0, "HSE06": 0.0}, "electron_barrier_shift_eV": {"r2SCAN": -0.01, "HSE06": -0.01}}, {"relaxed_in": "r2SCAN", "place": "the third atomic layer of ZrSi₂", "sort": "in place of Si", "height_over_the_boundary_A": 2.9, "neighbours": "2 Si at 2.54 to 2.63 Å and 6 Zr at 2.81 to 2.91 Å", "replaces_atom": 96, "counts_as_the_interface": true, "energy_eV": {"r2SCAN": 0.06}, "electron_barrier_shift_eV": {"r2SCAN": 0.0}}, {"relaxed_in": "r2SCAN", "place": "the interior of ZrSi₂", "sort": "in place of Si", "height_over_the_boundary_A": 5.7, "neighbours": "4 Si at 2.76 Å and 4 Zr at 2.85 to 2.88 Å", "replaces_atom": 98, "counts_as_the_interface": false, "energy_eV": {"r2SCAN": -0.05, "HSE06": 0.0}}, {"relaxed_in": "r2SCAN", "place": "the interior of ZrSi₂", "sort": "in place of Si", "height_over_the_boundary_A": 10.2, "neighbours": "2 Si at 2.54 to 2.55 Å and 6 Zr at 2.82 to 3.05 Å", "replaces_atom": 130, "counts_as_the_interface": false, "energy_eV": {"r2SCAN": 0.04}}], "change_in_an_electrons_potential_energy": {"about": "In r²SCAN, with the dopant on that lowest site: the median over the other atoms in slices of 4 Å, against the deep atoms of Si.", "height_over_the_boundary_A": [-29, -26, -23, -19, -14, -10, -6, -2, 2, 6, 10, 14], "eV": [0.0, 0.0, 0.0, 0.0, 0.0, 0.0, 0.0, 0.0, 0.01, 0.02, 0.01, 0.01]}, "structures": {"about": "Cartesian positions in Å, both relaxed in r²SCAN. The doped one has the lowest site at the interface, and began from PET-MAD's relaxed structure. Atoms count from 1.", "cell": [[7.6993, 0.0, 0.0], [0.0, 7.6993, 0.0], [0.0, 0.0, 60.8054]], "boundary_z": 38.57, "held_atoms": [1, 2, 9, 10, 17, 18, 25, 26, 33, 34, 35, 36, 37, 38, 39, 40, 128, 129, 136, 137, 144, 145, 152, 153], "clean": ["Si 1.608 5.773 7.873", "Si 1.956 7.698 9.158", "Si 3.877 3.849 10.517", "Si 3.840 5.773 11.877", "Si 5.765 1.923 13.238", "Si 5.768 3.848 14.598", "Si 7.693 7.697 15.959", "Si 7.693 1.923 17.320", "Si 1.609 1.923 7.872", "Si 1.956 3.848 9.158", "Si 3.877 7.698 10.517", "Si 3.840 1.924 11.877", "Si 5.765 5.773 13.238", "Si 5.768 7.697 14.598", "Si 7.693 3.848 15.959", "Si 7.693 5.772 17.321", "Si 5.459 5.773 7.872", "Si 5.806 7.698 9.158", "Si 0.027 3.849 10.517", "Si 7.690 5.773 11.877", "Si 1.916 1.923 13.238", "Si 1.918 3.848 14.598", "Si 3.843 7.697 15.959", "Si 3.843 1.923 17.321", "Si 5.458 1.924 7.873", "Si 5.806 3.848 9.158", "Si 0.027 7.698 10.517", "Si 7.690 1.924 11.877", "Si 1.916 5.773 13.238", "Si 1.918 7.697 14.598", "Si 3.843 3.847 15.959", "Si 3.843 5.772 17.320", "H 0.135 5.773 7.671", "H 2.174 5.774 6.500", "H 2.177 1.924 6.500", "H 0.136 1.924 7.668", "H 6.028 5.773 6.500", "H 3.986 5.773 7.667", "H 3.985 1.924 7.669", "H 6.026 1.924 6.500", "Si 1.919 5.772 18.682", "Si 1.919 7.697 20.043", "Si 3.844 3.847 21.404", "Si 3.844 5.772 22.765", "Si 5.770 1.922 24.127", "Si 5.769 3.847 25.488", "Si 7.693 7.694 26.850", "Si 7.693 1.922 28.205", "Si 1.926 5.772 29.571", "Si 1.919 7.696 30.932", "Si 3.844 3.822 32.292", "Si 1.918 1.923 18.682", "Si 1.919 3.847 20.043", "Si 3.844 7.697 21.404", "Si 3.844 1.923 22.767", "Si 5.768 5.772 24.127", "Si 5.769 7.697 25.488", "Si 7.693 3.850 26.849", "Si 7.693 5.772 28.217", "Si 1.912 1.922 29.572", "Si 1.919 3.847 30.932", "Si 3.844 0.021 32.293", "Si 5.768 5.772 18.682", "Si 5.768 7.697 20.043", "Si 7.693 3.848 21.404", "Si 7.693 5.772 22.767", "Si 1.918 1.922 24.127", "Si 1.919 3.847 25.488", "Si 3.844 7.700 26.849", "Si 3.844 1.922 28.217", "Si 5.762 5.772 29.572", "Si 5.769 7.696 30.932", "Si 7.694 3.871 32.293", "Si 5.768 1.923 18.682", "Si 5.768 3.848 20.043", "Si 7.693 7.697 21.404", "Si 7.693 1.923 22.765", "Si 1.920 5.772 24.127", "Si 1.919 7.697 25.488", "Si 3.844 3.844 26.850", "Si 3.844 5.772 28.205", "Si 5.776 1.922 29.571", "Si 5.769 3.847 30.932", "Si 7.694 7.672 32.292", "Si 3.846 5.771 33.603", "Si 5.832 1.922 35.013", "Si 5.769 3.846 36.374", "Si 7.694 6.934 37.531", "Si 3.845 1.922 33.701", "Si 5.709 5.771 35.013", "Si 5.768 7.696 36.374", "Si 7.694 4.610 37.532", "Zr 1.920 3.845 39.361", "Si 7.693 1.921 39.808", "Zr 7.693 7.694 42.232", "Si 1.890 1.920 41.453", "Si 7.692 1.920 44.322", "Si 1.919 7.695 44.311", "Zr 1.919 7.695 39.361", "Zr 7.693 3.845 42.232", "Si 1.948 5.770 41.453", "Si 7.692 5.770 44.314", "Si 1.918 3.845 44.311", "Si 7.694 5.770 39.954", "Si 7.695 1.922 33.603", "Si 1.982 5.771 35.013", "Si 1.919 7.696 36.374", "Si 3.844 3.084 37.531", "Si 7.695 5.771 33.701", "Si 1.859 1.922 35.013", "Si 1.919 3.847 36.374", "Si 3.844 0.760 37.532", "Zr 5.769 7.695 39.361", "Si 3.844 5.770 39.808", "Zr 3.843 3.845 42.232", "Si 5.739 5.770 41.453", "Si 3.843 5.770 44.322", "Si 5.768 3.846 44.311", "Zr 5.769 3.845 39.361", "Zr 3.843 7.695 42.232", "Si 5.797 1.920 41.453", "Si 3.843 1.920 44.314", "Si 5.768 7.695 44.311", "Si 3.844 1.920 39.954", "Zr 5.767 1.920 46.422", "Si 3.842 7.695 47.153", "Zr 3.842 5.769 49.407", "Zr 5.765 7.694 53.574", "Si 3.841 5.769 54.305", "Si 5.767 7.694 48.698", "Si 3.841 7.695 51.519", "Si 5.766 5.769 51.524", "Zr 5.768 5.770 46.422", "Si 3.842 3.845 47.153", "Zr 3.842 1.920 49.408", "Zr 5.765 3.844 53.574", "Si 3.841 1.919 54.305", "Si 5.767 3.844 48.699", "Si 3.841 3.843 51.519", "Si 5.768 1.919 51.524", "Zr 1.918 1.920 46.422", "Si 7.692 7.694 47.153", "Zr 7.692 5.769 49.408", "Zr 1.916 7.694 53.574", "Si 7.690 5.769 54.305", "Si 1.917 7.694 48.699", "Si 7.690 7.693 51.519", "Si 1.918 5.769 51.524", "Zr 1.917 5.770 46.422", "Si 7.692 3.845 47.153", "Zr 7.692 1.920 49.407", "Zr 1.916 3.844 53.574", "Si 7.690 1.919 54.305", "Si 1.917 3.844 48.698", "Si 7.690 3.845 51.519", "Si 1.916 1.919 51.524"], "doped": ["Si 1.608 5.773 7.847", "Si 1.956 7.698 9.132", "Si 3.877 3.849 10.491", "Si 3.840 5.774 11.850", "Si 5.765 1.924 13.211", "Si 5.767 3.849 14.571", "Si 7.692 7.699 15.932", "Si 7.691 1.925 17.293", "Si 1.609 1.923 7.847", "Si 1.956 3.848 9.132", "Si 3.877 7.698 10.491", "Si 3.840 1.924 11.850", "Si 5.764 5.774 13.211", "Si 5.767 7.699 14.571", "Si 7.692 3.849 15.932", "Si 7.691 5.774 17.293", "Si 5.459 5.773 7.846", "Si 5.806 7.698 9.132", "Si 0.027 3.849 10.491", "Si 7.689 5.774 11.850", "Si 1.915 1.924 13.211", "Si 1.917 3.849 14.571", "Si 3.842 7.699 15.932", "Si 3.842 1.925 17.293", "Si 5.458 1.924 7.847", "Si 5.806 3.848 9.132", "Si 0.027 7.698 10.491", "Si 7.689 1.924 11.851", "Si 1.915 5.774 13.211", "Si 1.917 7.699 14.571", "Si 3.842 3.849 15.932", "Si 3.842 5.774 17.293", "H 0.135 5.773 7.645", "H 2.174 5.774 6.474", "H 2.177 1.924 6.474", "H 0.136 1.924 7.643", "H 6.028 5.773 6.474", "H 3.986 5.773 7.641", "H 3.985 1.924 7.643", "H 6.026 1.924 6.475", "Si 1.917 5.774 18.654", "Si 1.917 7.699 20.015", "Si 3.842 3.849 21.376", "Si 3.843 5.774 22.736", "Si 5.769 1.925 24.099", "Si 5.768 3.850 25.460", "Si 7.693 7.696 26.822", "Si 7.692 1.924 28.177", "Si 1.925 5.774 29.545", "Si 1.917 7.700 30.906", "Si 3.841 3.826 32.268", "Si 1.917 1.925 18.654", "Si 1.917 3.850 20.015", "Si 3.842 7.700 21.376", "Si 3.843 1.924 22.738", "Si 5.766 5.775 24.099", "Si 5.768 7.699 25.460", "Si 7.692 3.852 26.822", "Si 7.692 5.774 28.190", "Si 1.911 1.925 29.544", "Si 1.917 3.849 30.906", "Si 3.842 0.026 32.268", "Si 5.766 5.775 18.654", "Si 5.767 7.699 20.015", "Si 7.692 3.850 21.376", "Si 7.692 5.774 22.738", "Si 1.917 1.925 24.099", "Si 1.918 3.850 25.460", "Si 3.843 7.702 26.822", "Si 3.842 1.925 28.189", "Si 5.760 5.775 29.546", "Si 5.766 7.701 30.906", "Si 7.691 3.875 32.268", "Si 5.767 1.925 18.654", "Si 5.767 3.849 20.015", "Si 7.692 7.699 21.376", "Si 7.692 1.925 22.736", "Si 1.919 5.775 24.098", "Si 1.918 7.699 25.460", "Si 3.843 3.847 26.821", "Si 3.843 5.774 28.178", "Si 5.774 1.925 29.544", "Si 5.766 3.850 30.906", "Si 7.691 7.677 32.267", "Si 3.841 5.775 33.578", "Si 5.827 1.926 34.991", "Si 5.765 3.853 36.350", "Si 7.691 6.936 37.498", "Si 3.841 1.926 33.678", "Si 5.706 5.777 34.987", "Si 5.763 7.699 36.352", "Si 7.690 4.619 37.500", "Zr 1.930 3.871 39.340", "Ge 7.690 1.927 39.457", "Zr 7.688 7.690 42.228", "Si 1.867 1.926 41.421", "Si 7.687 1.925 44.315", "Si 1.911 7.703 44.304", "Zr 1.929 7.681 39.341", "Zr 7.688 3.861 42.227", "Si 1.941 5.775 41.463", "Si 7.688 5.774 44.303", "Si 1.911 3.847 44.304", "Si 7.691 5.775 39.957", "Si 7.691 1.926 33.580", "Si 1.978 5.777 34.988", "Si 1.918 7.701 36.353", "Si 3.842 3.092 37.515", "Si 7.692 5.776 33.675", "Si 1.855 1.927 34.991", "Si 1.915 3.854 36.352", "Si 3.842 0.767 37.521", "Zr 5.754 7.680 39.341", "Si 3.840 5.777 39.843", "Zr 3.839 3.850 42.226", "Si 5.737 5.776 41.462", "Si 3.838 5.775 44.316", "Si 5.766 3.848 44.304", "Zr 5.753 3.873 39.340", "Zr 3.838 7.701 42.225", "Si 5.812 1.926 41.418", "Si 3.838 1.925 44.309", "Si 5.765 7.702 44.304", "Si 3.840 1.926 39.963", "Zr 5.765 1.924 46.418", "Si 3.839 7.698 47.147", "Zr 3.840 5.772 49.406", "Zr 5.765 7.694 53.574", "Si 3.841 5.769 54.305", "Si 5.763 7.697 48.695", "Si 3.840 7.697 51.518", "Si 5.765 5.770 51.522", "Zr 5.766 5.774 46.418", "Si 3.839 3.849 47.147", "Zr 3.840 1.922 49.406", "Zr 5.765 3.844 53.574", "Si 3.841 1.919 54.305", "Si 5.763 3.847 48.695", "Si 3.840 3.845 51.518", "Si 5.766 1.920 51.523", "Zr 1.913 1.924 46.418", "Si 7.689 7.698 47.150", "Zr 7.689 5.772 49.407", "Zr 1.916 7.694 53.574", "Si 7.690 5.769 54.305", "Si 1.916 7.697 48.694", "Si 7.689 7.695 51.518", "Si 1.916 5.770 51.522", "Zr 1.912 5.774 46.418", "Si 7.689 3.849 47.149", "Zr 7.690 1.922 49.406", "Zr 1.916 3.844 53.574", "Si 7.690 1.919 54.305", "Si 1.916 3.847 48.694", "Si 7.689 3.847 51.518", "Si 1.915 1.920 51.523"]}, "run_times": ["r²SCAN relaxation in our DFT code, 14 runs (156 to 157 atoms): 130 to 249 s each on 16 vCPUs (AMD EPYC).", "search of the dopant's sites with the learned potential PET-MAD (156 atoms): 647 s on 16 vCPUs (AMD EPYC).", "r²SCAN single point in our DFT code, 24 runs (2 to 156 atoms): 3 to 588 s each on 16 vCPUs (AMD EPYC, Intel Xeon).", "HSE06 single point in our DFT code, 10 runs (156 atoms): 237 to 383 s each on 32 vCPUs (AMD EPYC).", "r²SCAN relaxation in our DFT code, 4 runs (624 atoms): 582 to 1,235 s each on 60 vCPUs (AMD EPYC, Intel Xeon).", "run in our DFT code that needed a larger machine, 3 runs (624 atoms): 691 to 1,130 s each on 60 vCPUs (Intel Xeon).", "r²SCAN single point in our DFT code, 4 runs (624 atoms): 408 to 727 s each on 32 vCPUs (AMD EPYC).", "r²SCAN band edges of a bulk crystal in our DFT code, 2 runs (2 atoms): 5 s each on 16 vCPUs (AMD EPYC).", "HSE06 band edges of a bulk crystal in our DFT code (2 atoms): 7 s on 16 vCPUs (AMD EPYC)."]}